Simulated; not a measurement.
{"material": "amorphous SiO₂/largely crystalline HfO₂ with an oxide layer of 50% Hg and 50% La", "family": "dipole layers between amorphous silica and largely crystalline hafnia", "design": {"dopant": "La", "codopant": "Hg", "share": 50}, "added_cations_1e14_per_cm2": {"Hg": 3.63, "La": 3.63}, "method": "Learned potentials made this structure. NEP89 quenched the two films, and PET-MAD relaxed them, and then, with every mass set to 25 u, melted the middle of the stack at 5000 K, held it at 3200 K for 4.5 ps, cooled it to 1400 K in 9 ps and then to 100 K, and relaxed it. r²SCAN at 500 eV (PAW, Γ point, dipole correction) then relaxed it for up to 12 steps, towards 0.12 eV/Å. Atoms tagged 0 stayed where the potentials put them, and those tagged 2 moved as one body. The undoped stacks' and crystalline oxides' values were calculated beforehand in the DFT code, with the same PAW files. A threshold shift is the vacuum step of a blank, which is the same stack with a layer of HfO₂, less this stack's.", "check_against_measurements": "This method missed its check: for six elements, differences between mean shifts were 0.32 V off, where 0.25 was allowed and predicting no change gives 0.44. That supports a large change's direction, and not its size. The other quantities are unchecked. No measured shift was compared for Hg.", "limits": "There is no silicon channel, gate metal or fixed charge, and the layer was put at the interface by hand. The potentials have no explicit long-range electrostatics. PET-MAD's energies favour large dipoles more than r²SCAN's do, so it probably exaggerates differences between layers. The slab's free faces can set its gap. The melt's height is fixed by an assumed volume for each oxide, which the added thickness mostly repeats.", "note": "This is one small glass. Its step scatters from glass to glass by 0.6 to 1.2 V, depending on the layer, so only the mean of many is a prediction. A state's shares are as the DFT code divides it among the atoms, and another division would give other shares.", "zero_of_the_shifts": "The blank only adds HfO₂ to HfO₂, which should shift nothing, yet its vacuum step lies 0.26 ± 0.05 V from that of the stack with no layer, for an unknown cause. So the zero of these shifts is unsure by about that much, and those from the blank were mostly more negative than the measured ones.", "r2SCAN": {"vacuum_step_hafnia_less_silica_eV": -1.021, "slab_gap_eV": 2.071, "highest_filled_state_shares": {"Si": 0.0, "O": 0.86, "Hf": 0.04, "Hg": 0.1, "La": 0.0}, "lowest_empty_state_shares": {"Si": 0.02, "O": 0.51, "Hf": 0.02, "Hg": 0.44, "La": 0.02}, "threshold_shift_V": -0.82, "largest_force_left_eV_per_angstrom": 0.755, "dopants": {"Hg": {"effective_coordination_number": 2.77, "oxygen_bond_angstrom": 2.139, "share_of_its_oxygens_on_Si": 0.36, "share_of_its_oxygens_on_Hf": 0.55}, "La": {"effective_coordination_number": 5.53, "oxygen_bond_angstrom": 2.447, "share_of_its_oxygens_on_Si": 0.55, "share_of_its_oxygens_on_Hf": 0.59}}, "Si_O_Si_bridges": 41, "oxygens_on_one_Si": 14, "O_O_bonds": 0}, "structure_from_the_learned_potentials": {"cell_angstrom": [10.5, 10.5, 29.0], "elements": "Si O O O O Si Si O O O Si O Si O O Si Si O Si Si O O O O O O O Si O O Si O O O O O O O Si O Si Si O O Si O Si O O O O Si O O O O Si O O O Si O O Si O O Si O O Si Si Si O O O O Hf O O Hf Hf O O O O O Hf O O O O O Hf O O O Hf O O O O O O Hf O O Hf Hf Hf O O O O O Hf O O Hf Hf Hf O O Hf O O Hf O O O O Hf Hf O O Hf O Hf O Hf Hf O Hf Hf O O O O Hg La O La O Hg O O O La O O Hg Hg La", "tags": "111110100100100011010101010011010011110010011010100100100001111001011011112111211211121112121122212211112122121221111112222221212122112222122222111111111111111111", "positions_angstrom": [[10.478, 2.866, 12.815], [1.405, 10.244, 14.162], [3.328, 8.154, 12.346], [10.426, 9.601, 11.993], [0.525, 4.246, 12.167], [1.683, 9.349, 5.818], [9.136, 6.899, 9.496], [3.358, 4.165, 8.414], [4.925, 0.256, 5.576], [9.54, 5.904, 10.73], [9.61, 0.079, 6.002], [5.833, 0.377, 8.042], [5.878, 10.033, 12.971], [0.012, 7.313, 8.694], [5.95, 8.423, 5.246], [5.747, 9.278, 8.312], [7.973, 1.97, 9.905], [4.962, 0.495, 11.97], [7.364, 8.308, 6.09], [4.987, 1.778, 10.891], [2.105, 6.207, 7.661], [5.732, 5.536, 14.177], [8.967, 1.576, 5.824], [8.241, 3.322, 10.693], [4.511, 8.769, 7.367], [5.692, 8.8, 9.826], [7.072, 8.589, 7.674], [4.584, 9.181, 5.773], [8.284, 8.113, 10.121], [8.876, 0.663, 10.346], [1.116, 0.447, 8.123], [5.059, 3.084, 11.878], [8.209, 4.13, 6.515], [3.106, 8.949, 5.095], [0.776, 2.566, 14.183], [3.549, 4.293, 15.077], [6.4, 1.616, 10.142], [6.752, 8.958, 12.139], [8.014, 2.541, 6.746], [8.266, 6.064, 8.415], [0.202, 9.234, 13.576], [0.682, 6.831, 7.29], [0.907, 7.991, 6.212], [3.559, 5.562, 12.637], [6.784, 8.044, 10.808], [1.533, 2.036, 8.108], [8.125, 10.362, 15.039], [8.243, 2.182, 8.318], [1.332, 4.874, 9.722], [2.145, 10.183, 7.13], [6.48, 2.259, 6.339], [10.361, 0.34, 10.934], [10.131, 0.107, 7.56], [10.202, 5.732, 6.634], [0.239, 1.687, 11.753], [7.892, 6.78, 5.921], [8.597, 5.654, 6.865], [3.987, 2.076, 7.148], [8.492, 9.428, 5.683], [1.378, 6.646, 11.571], [0.551, 5.377, 11.048], [3.474, 6.39, 10.084], [8.899, 3.263, 13.278], [5.31, 1.259, 6.78], [0.48, 10.253, 5.124], [3.753, 1.92, 9.774], [3.064, 2.584, 8.346], [0.939, 0.064, 9.711], [6.474, 6.517, 11.12], [2.675, 5.5, 8.981], [2.993, 6.753, 11.658], [4.096, 5.529, 14.18], [0.076, 7.87, 19.991], [7.107, 2.628, 19.932], [1.921, 9.314, 22.091], [7.118, 7.995, 19.965], [7.194, 9.494, 18.526], [5.255, 8.183, 18.273], [8.919, 9.314, 22.09], [3.649, 9.558, 18.206], [1.818, 6.622, 19.834], [3.671, 8.988, 23.904], [2.365, 8.286, 18.967], [9.148, 5.703, 18.191], [0.249, 0.179, 20.29], [1.917, 1.341, 21.89], [2.906, 8.677, 14.309], [0.118, 5.354, 20.271], [3.734, 5.822, 20.157], [5.42, 4.062, 22.09], [9.009, 2.962, 18.034], [8.921, 4.066, 22.093], [5.589, 6.604, 19.654], [3.413, 9.46, 16.233], [3.67, 1.295, 23.844], [0.169, 6.547, 23.854], [3.672, 10.427, 22.373], [8.965, 1.101, 15.599], [7.17, 6.546, 23.849], [1.921, 4.066, 22.088], [9.006, 0.134, 18.38], [7.16, 0.144, 20.202], [3.666, 0.166, 20.113], [5.338, 1.696, 19.656], [0.173, 3.736, 23.903], [8.775, 8.127, 18.139], [5.42, 7.841, 23.48], [0.169, 10.429, 22.374], [9.717, 6.954, 16.598], [7.169, 3.736, 23.905], [0.164, 2.716, 19.963], [0.169, 8.989, 23.903], [8.918, 1.342, 21.893], [3.556, 2.74, 19.727], [0.129, 4.18, 18.453], [5.707, 5.637, 17.833], [1.754, 5.483, 18.249], [8.858, 1.658, 19.751], [8.811, 6.804, 19.823], [8.919, 7.842, 23.48], [8.921, 6.593, 21.896], [3.672, 6.546, 23.852], [5.42, 2.59, 23.479], [5.418, 1.341, 21.893], [0.17, 1.296, 23.846], [1.881, 1.597, 19.695], [7.168, 8.987, 23.904], [8.158, 6.762, 15.496], [5.418, 6.589, 21.896], [0.409, 8.571, 16.813], [8.92, 2.59, 23.479], [1.919, 7.843, 23.484], [7.246, 9.578, 16.221], [7.186, 5.476, 20.255], [0.17, 5.181, 22.381], [5.421, 9.312, 22.088], [3.671, 5.179, 22.378], [7.171, 1.294, 23.85], [0.175, 9.35, 18.643], [7.171, 5.178, 22.378], [1.919, 6.593, 21.899], [1.92, 2.59, 23.476], [7.171, 10.428, 22.376], [3.67, 3.736, 23.904], [1.772, 0.222, 18.148], [3.675, 6.906, 14.996], [7.029, 0.317, 13.87], [9.493, 4.178, 15.008], [3.578, 4.157, 17.525], [9.262, 9.363, 14.352], [6.029, 7.402, 15.784], [5.472, 0.212, 18.164], [7.201, 4.065, 17.888], [0.131, 5.097, 16.356], [1.545, 2.794, 17.77], [5.324, 2.722, 17.813], [0.691, 1.157, 15.972], [0.959, 7.866, 13.981], [4.934, 9.309, 14.066], [4.472, 2.453, 13.953], [5.059, 1.025, 16.022], [7.016, 4.592, 12.108]]}, "structure_after_r2SCAN": {"cell_angstrom": [10.5, 10.5, 29.0], "elements": "Si O O O O Si Si O O O Si O Si O O Si Si O Si Si O O O O O O O Si O O Si O O O O O O O Si O Si Si O O Si O Si O O O O Si O O O O Si O O O Si O O Si O O Si O O Si Si Si O O O O Hf O O Hf Hf O O O O O Hf O O O O O Hf O O O Hf O O O O O O Hf O O Hf Hf Hf O O O O O Hf O O Hf Hf Hf O O Hf O O Hf O O O O Hf Hf O O Hf O Hf O Hf Hf O Hf Hf O O O O Hg La O La O Hg O O O La O O Hg Hg La", "tags": "111110100100100011010101010011010011110010011010100100100001111001011011112111211211121112121122212211112122121221111112222221212122112222122222111111111111111111", "positions_angstrom": [[10.558, 2.962, 12.684], [1.582, 10.391, 13.8], [3.246, 8.361, 12.227], [10.406, 9.576, 11.857], [0.699, 4.278, 12.015], [1.683, 9.349, 5.818], [9.134, 6.922, 9.471], [3.358, 4.165, 8.414], [4.925, 0.256, 5.576], [9.532, 5.951, 10.736], [9.61, 0.079, 6.002], [5.833, 0.377, 8.042], [5.988, 10.203, 12.813], [0.012, 7.313, 8.694], [5.95, 8.423, 5.246], [5.747, 9.278, 8.312], [7.948, 2.033, 9.895], [4.927, 0.539, 11.882], [7.364, 8.308, 6.09], [4.908, 1.831, 10.861], [2.105, 6.207, 7.661], [5.864, 5.858, 14.046], [8.967, 1.576, 5.824], [8.279, 3.359, 10.711], [4.511, 8.769, 7.367], [5.702, 8.805, 9.833], [7.072, 8.589, 7.674], [4.584, 9.181, 5.773], [8.335, 8.185, 10.05], [8.799, 0.693, 10.337], [1.116, 0.447, 8.123], [4.824, 3.132, 11.879], [8.209, 4.13, 6.515], [3.106, 8.949, 5.095], [1.183, 2.744, 13.906], [3.7, 4.507, 14.838], [6.342, 1.821, 10.141], [6.952, 9.184, 12.022], [8.014, 2.541, 6.746], [8.266, 6.064, 8.415], [0.269, 9.44, 13.446], [0.682, 6.831, 7.29], [0.907, 7.991, 6.212], [3.643, 5.793, 12.55], [6.872, 8.139, 10.787], [1.533, 2.036, 8.108], [8.2, 10.854, 14.799], [8.243, 2.182, 8.318], [1.314, 4.925, 9.681], [2.145, 10.183, 7.13], [6.48, 2.259, 6.339], [10.3, 0.353, 10.859], [10.131, 0.107, 7.56], [10.202, 5.732, 6.634], [0.168, 1.69, 11.721], [7.892, 6.78, 5.921], [8.597, 5.654, 6.865], [3.987, 2.076, 7.148], [8.492, 9.428, 5.683], [1.372, 6.743, 11.551], [0.563, 5.484, 10.983], [3.46, 6.46, 10.036], [9.096, 3.482, 13.252], [5.31, 1.259, 6.78], [0.48, 10.253, 5.124], [3.681, 1.916, 9.769], [3.064, 2.584, 8.346], [0.923, 0.089, 9.702], [6.57, 6.632, 11.197], [2.675, 5.5, 8.981], [2.984, 6.923, 11.568], [4.242, 5.819, 14.075], [0.439, 8.399, 19.703], [7.415, 3.199, 19.302], [2.291, 9.895, 21.662], [7.451, 8.537, 19.394], [7.668, 10.094, 18.107], [5.351, 8.592, 17.857], [9.289, 9.895, 21.66], [4.0, 10.13, 17.911], [2.164, 7.171, 19.42], [4.041, 9.569, 23.474], [2.59, 8.868, 18.505], [9.556, 6.29, 17.704], [0.612, 0.771, 19.861], [2.286, 1.922, 21.46], [3.104, 8.994, 14.16], [0.492, 5.906, 19.824], [4.074, 6.34, 19.711], [5.79, 4.643, 21.66], [9.43, 3.489, 17.52], [9.291, 4.647, 21.664], [5.935, 7.125, 19.24], [3.744, 10.288, 15.807], [4.04, 1.876, 23.414], [0.539, 7.128, 23.425], [4.042, 11.008, 21.944], [8.973, 1.653, 15.282], [7.54, 7.127, 23.42], [2.291, 4.647, 21.659], [9.443, 0.747, 17.933], [7.625, 0.74, 19.813], [3.992, 0.674, 19.742], [5.769, 2.155, 19.34], [0.543, 4.317, 23.474], [9.297, 8.74, 17.751], [5.79, 8.422, 23.05], [0.539, 11.01, 21.945], [10.18, 7.599, 16.041], [7.539, 4.317, 23.476], [0.498, 3.301, 19.548], [0.539, 9.57, 23.473], [9.288, 1.923, 21.464], [4.037, 3.223, 19.18], [0.489, 4.777, 18.009], [6.075, 6.092, 17.435], [2.112, 6.072, 17.804], [9.222, 2.253, 19.32], [9.182, 7.331, 19.361], [9.289, 8.423, 23.051], [9.291, 7.174, 21.466], [4.041, 7.127, 23.422], [5.789, 3.171, 23.05], [5.788, 1.922, 21.464], [0.54, 1.877, 23.417], [2.223, 2.199, 19.275], [7.538, 9.568, 23.475], [8.518, 7.296, 15.145], [5.788, 7.17, 21.467], [0.808, 9.377, 16.387], [9.29, 3.172, 23.05], [2.289, 8.424, 23.054], [7.447, 10.012, 15.987], [7.565, 6.04, 19.826], [0.54, 5.762, 21.951], [5.791, 9.893, 21.658], [4.041, 5.76, 21.949], [7.541, 1.876, 23.421], [0.607, 9.848, 18.368], [7.54, 5.759, 21.948], [2.289, 7.174, 21.469], [2.29, 3.172, 23.046], [7.541, 11.01, 21.947], [4.04, 4.318, 23.474], [2.144, 0.802, 17.793], [3.758, 7.186, 14.884], [7.016, 0.664, 13.665], [9.814, 4.735, 14.699], [3.914, 4.678, 17.211], [9.41, 9.883, 14.224], [6.354, 7.745, 15.538], [5.855, 0.686, 17.942], [7.607, 4.572, 17.307], [0.56, 5.692, 15.884], [1.896, 3.341, 17.423], [5.692, 3.168, 16.822], [0.677, 1.389, 15.833], [0.78, 8.042, 14.094], [5.134, 9.336, 13.874], [3.17, 2.992, 13.136], [4.93, 1.594, 15.724], [6.999, 4.638, 12.08]]}, "run_times": ["melt and quench of 2 cells with the learned potential PET-MAD, 64 runs (162 atoms): 2,483 to 5,645 s each on 4 vCPUs (AMD EPYC, Intel Xeon).", "r²SCAN relaxation, 117 runs (162 atoms): 129 to 1,489 s each on 16 vCPUs (AMD EPYC, Intel Xeon).", "HSE06 single point, 3 runs (162 atoms): 426 to 849 s each on 16 vCPUs (AMD EPYC, Intel Xeon)."]}